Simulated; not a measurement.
{"formula": "V(BF4)F", "space_group": "C2/c", "property": "relaxed structure and formation energy", "method": {"name": "r²SCAN+U (U = 1 eV on V)", "program": "dft", "known_error": "On oxides and halides with a U in our tests, it missed measured formation enthalpies by 0.03 eV per atom and volumes by 1% on average. Its competing phases and elements may have used any of our builds. Put on one zero, their energies agreed within 0.13 meV per atom in nine of ten, but about one magnetic run in fifty ended in another state."}, "notes": ["A learned potential took the relaxation's first steps, and DFT finished it. No distortion of lower symmetry was looked for, except any that an order of spins or orbitals brings, so the crystal may be unstable against one.", "The hull is built from a list of measured and predicted phases of these elements, in the same method. Most of those were relaxed by a learned potential and then loosely by DFT, which in a few left the potential's cell as it was.", "The energies of the metals with a U, and of O₂, F₂ and Cl₂, each have a shift that is fitted to measured formation enthalpies.", "In our tests on fluorides of Cr and Co, the method favoured the metal's higher valence by about 0.2 eV per metal atom, which bears on the energy above the hull.", "A label such as F1 counts that element's sites, in the structure's order.", "The formation energy is relative to V's fitted energy, α-rhombohedral B and F₂'s fitted energy.", "Our list of phases has no other structure of this formula, so none was compared.", "In our tests on five chlorides and bromides, the gap in r²SCAN with a U was up to 1.5 eV too narrow. We have tested no fluoride, whose gap may be several eV too narrow.", "r²SCAN+U can choose the wrong magnetic order, or give one to a crystal that really has none."], "caution": "Some of these results are doubtful; see the notes after them.", "values": {"formation_energy_eV_per_atom": -3.018, "energy_above_hull_meV_per_atom": 26, "band_gap_eV": 3.33, "gap_is_direct": false, "least_direct_gap_eV": 3.37, "density_g_per_cm3": 2.83, "volume_Å3_per_atom": 13.12, "magnetic_order": "antiferromagnetic", "kind_of_order_is_decided_in_this_method": true, "net_moment_μB_per_formula_unit": 0.0, "dimensions_of_bonding": 3, "is_polar": false, "nearest_neighbours_Å": {"B–F": 1.4, "V–F": 2.0}, "neighbours": {"V": "6 F (2 at 2.00, 2 at 2.14 and 2 at 2.15 Å) [VF₆ octahedron]", "B": "4 F at 1.40 Å", "F1": "2 V at 2.00 Å (136° apart)", "F2": "1 B at 1.40 Å and 1 V at 2.14 Å (B–F–V 136°)", "F3": "1 B at 1.40 Å and 1 V at 2.15 Å (B–F–V 142°)"}, "shortest_distances_of_other_pairs_Å": {"V–V": 3.71}, "lowest_mixture_of_other_formulas": [{"formula": "V(BF4)2", "space_group": "C2/c", "share_of_atoms": 0.786, "formation_energy_eV_per_atom": -3.056, "structure_is_by_analogy": true}, {"formula": "VF2", "space_group": "P4_2/mnm", "share_of_atoms": 0.214, "formation_energy_eV_per_atom": -2.998, "structure_is_from": "the Materials Project"}], "energy_above_that_mixture_meV_per_atom": 26}, "structure": {"cell": {"a": 7.015, "b": 7.951, "c": 7.423, "beta": 117.48}, "sites": [["V", "4a", 0, 0, 0], ["B", "4e", 0, 0.3422, 0.25], ["F", "4e", 0, 0.9057, 0.25], ["F", "8f", 0.0793, 0.2409, 0.1451], ["F", "8f", 0.1653, 0.4437, 0.3891]], "relaxed_in": "r²SCAN+U (U = 1 eV on V)", "before_relaxation": {"source": "a calculated one from the Alexandria database", "space_group": "C2/c", "cell": {"a": 7.279, "b": 7.994, "c": 7.609, "beta": 117.54}, "sites": [["V", "4a", 0, 0, 0], ["B", "4e", 0, 0.351, 0.25], ["F", "4e", 0, 0.9095, 0.25], ["F", "8f", 0.0613, 0.2493, 0.1335], ["F", "8f", 0.1673, 0.4537, 0.3765]]}}, "notes_on_the_results": {"notes": ["Through its 6 F, V shares corners with 2 V (V–F–V 136°) and 4 B. Through its 4 F, B shares corners with 4 V.", "In rougher runs, whose k-points may differ, another magnetic order lies only 2.3 meV per V above the one that is given, and has a gap in r²SCAN+U that is about 0.4 eV narrower.", "Occupations of the d shells' natural orbitals, out of 1 for each spin, with U = 1 eV on V: V, majority 1.00 × 3, 0.12, 0.07 and minority 0.11, 0.07, 0.04 × 2, 0.02.", "The band gap is indirect, from the zone-boundary point k = (1, 0, −0.5) to Γ. The least direct gap lies at Γ. Here k is in the reciprocal axes of the conventional cell."]}, "run_times": {"relaxation_and_ground_state": ["The learned potential PET-OMat, first guess at the structure, which DFT may not use (14 atoms): 10 s on 4 vCPUs (AMD EPYC).", "r²SCAN+U single point, 8 runs (14 atoms): from 9 s (63 k-points, light settings) to 15 s (72 k-points, spin-polarised, light settings) on 4 vCPUs, summing to 97 s.", "r²SCAN+U single point, 11 runs (spin-polarised): from 6 s (14 atoms, 63 k-points, light settings) to 21 s (14 atoms, 243 k-points) on 16 vCPUs (AMD EPYC), summing to 2.0 min.", "r²SCAN+U relaxation (14 atoms, 48 k-points, spin-polarised, 9 steps): 11 s on 16 vCPUs (AMD EPYC).", "r²SCAN+U single point with band energies, 2 runs (14 atoms, 243 k-points, spin-polarised): 20 s (bands at 45 k-points) and 28 s (bands at 149 k-points) on 16 vCPUs (AMD EPYC).", "Together these used 55 vCPU-minutes."]}}